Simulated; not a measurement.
{"formula": "U3O7F", "space_group": "Amm2", "property": "Bader charges", "method": {"name": "r²SCAN+U (U = 1 eV on uranium), with Bader's analysis of the density", "program": "our DFT code", "known_error": "In our tests on over 100 crystals, our DFT code's and VASP's mean charges of an element differed by 0.01 e in the median, and by about 0.3 e at most, in perchlorates, where our DFT code's match a calculation with all the electrons."}, "notes": ["Sites are numbered by element in the order of the structure's list, and are given only where an element's atoms differ by 0.05 e or more.", "A Bader charge is not an oxidation state: in a salt it's usually smaller, and in an alloy it also counts how the atoms share the space.", "Our own script averages the atoms' charges, and gives any maximum of the density on a bond between two like atoms of a non-metal or metalloid to those atoms.", "The values leave out spin–orbit coupling.", "The remaining notes are on the crystal's structure and ground state.", "The ground state's moments on uranium are the spins alone, without the orbital moments that spin–orbit coupling brings. The real moments on uranium, and their order, may be quite different, or they may vanish.", "An order of f orbitals can distort a crystal far more here than it really does.", "In our tests on UO₂, CeO₂ and CeF₃, the gap in r²SCAN+U was about 1 to 3 eV too narrow (against the measured gaps in Chen and Kaltsoyannis, J. Phys. Chem. C 126, 11426, 2022; Lukens et al., Chemical Science, 2023; and Itoh et al., Journal of Luminescence, 2009).", "With spin–orbit coupling a gap in r²SCAN+U is usually too narrow, so it needn't be nearer the real one than the gap without.", "r²SCAN+U can choose the wrong magnetic order, or give one to a crystal that really has none."], "values": {"mean_charges_e": {"U": 2.94, "O": -1.15, "F": -0.77}, "charges_of_unlike_sites_e": {"O1": -1.12, "O2": -1.19, "O3": -1.19, "O4": -1.1}, "mean_basin_volumes_Å3": {"U": 15.3, "O": 15.6, "F": 15.7}}, "structure": {"cell": {"a": 4.143, "b": 11.935, "c": 6.958}, "sites": [["U", "2a", 0, 0, 0], ["U", "4d", 0, 0.1941, 0.4978], ["O", "2b", 0.5, 0, 0.9992], ["O", "4d", 0, 0.1427, 0.1982], ["O", "4d", 0, 0.1513, 0.8199], ["O", "4e", 0.5, 0.1918, 0.5022], ["F", "2a", 0, 0, 0.5253]], "relaxed_in": "r²SCAN+U (U = 1 eV on uranium)", "starting_structure": "a calculated one, made by putting other elements into a structure from the Materials Project or the Crystallography Open Database and relaxing it with the learned potential PET-OMat"}, "ground_state": {"method": "r²SCAN+U", "program": "our DFT code", "energy_above_hull_meV_per_atom": 0, "magnetic_order": "antiferromagnetic"}, "notes_on_the_results": {"notes": ["The remaining notes are on the crystal's structure and ground state.", "The crystal's relaxation began in space group Cmmm with 11 atoms in the primitive cell, and didn't keep that symmetry."]}, "run_times": {"this_property": ["Our DFT code, r²SCAN+U single point with Bader charges (22 atoms, 128 k-points, spin-polarised): 72 s on 16 vCPUs (Intel Xeon)."]}}